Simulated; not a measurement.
{"reaction": "[Hf(C₂H₃O₂)₂(OH)₂(H₂O)₂] ⇌ [Hf(C₂H₃O₂)₂(OH)₃(H₂O)]⁻ + H⁺", "what": "Loss of a proton from Hf(IV) with 2 × acetate, at a net charge of 0", "ligand": {"name": "acetate", "as_a_neutral_molecule": "C₂H₄O₂", "SMILES_without_its_movable_protons,_and_with_its_donors_numbered": "[O-:1]C(C)=[O:2]"}, "about": "An equilibrium in water at 25 °C and infinite dilution, of the sort that decides what wet etches, cleans and polishes dissolve and keep in solution. A complex here has one central atom, and is given in its lowest form found, with whatever number of bound waters that has. Ions and ligands are crossed to fill series, so many of these species would really precipitate, polymerise or react further, or form too slowly to be seen, and none of that is considered.", "series": ["Loss of a proton from M(IV) with 2 × acetate, at a net charge of 0", "Loss of a proton from Hf(IV) with 2 × L, at a net charge of 0", "Loss of a proton from Hf(IV) with n × acetate, at a net charge of 0", "Loss of a proton from Hf(IV) with 2 × acetate, at a net charge of q"], "method": {"solvent": "There are two models of the water, both inside a continuum. The fuller one gives each solute 12 explicit outer waters, beyond any that are bound to its centre. The other has no outer waters. The continuum has no hydrogen bonds, and hydrates small or highly charged ions too weakly, so without outer waters a reaction that neutralises charge is often too favourable by many powers of ten.", "structures": "The learned potential OrbMol-v2, with a cheap continuum and corrections from DFT, searched the number of bound waters, the donors, the protons' places, the shape and the conformation. The lowest forms were then relaxed in B3LYP-D4 by PySCF, in C-PCM water with SMD's radii, with def2-SVP on H to F, def2-TZVP on heavier atoms (less the main groups' f functions), and diffuse functions on N, chalcogens and halogens. They were ranked by their free energy in ωB97M-V, the main method, less 8 kJ/mol for each bound water, which is our estimate of its gain from outer waters. The lowest was given outer waters, as were any close second and any likely form with one or two more bound waters, which may last only among outer ones. The lowest of those was then taken, by that method and the potential's vibrations, or by DFT's own where those were in doubt. It's used in every method. The model with no outer waters uses the form from which that cluster was begun, which needn't be its own lowest. Except under its clusters, a species is described below as it is with no outer waters.", "outer_waters": "The learned potential searched about 250 arrangements of the outer waters on that form, and B3LYP-D4 relaxed the whole of the likeliest cluster in which the solute keeps its protons and ligands. Its vibrations are from one-sided differences of DFT's forces, less the potential's estimate of their anharmonic error. A solute X has the chemical potential of X(H₂O)₁₂, less that of (H₂O)₁₂ at a twelfth of the liquid's concentration. One minimum so stands for the liquid's many arrangements. Bound waters may come off as it relaxes, which leaves more than 12 outer ones, and those further ones are subtracted at water's own chemical potential. The solute's conformation isn't searched again among the waters, so it may keep an inner hydrogen bond that they would really open. A free ligand, or an ion with only water's ligands, usually has the mean of two or three independent searches. Any CCSD(T) value with outer waters is ωB97M-V's, plus what CCSD(T) changes in the reaction without them, in which each proton is for this counted as H₃O⁺ less H₂O. There is none if a species has another form among the waters.", "free_energies": "All methods share the terms for nuclear motion: a rigid rotor with B3LYP-D4's unscaled harmonic vibrations, from differences of its forces, with Grimme's free-rotor entropy for modes under about 100 cm⁻¹. Small imaginary wavenumbers, which waters' nearly free turns often give, count as real. The terms include the spin's multiplicity and the symmetry number, which for a complex and its clusters is that of its donors on the nearest ideal polyhedron, halved if it's chiral and its ligand isn't. A linear complex has the whole molecule's, if that is larger. Other forms, conformers and orbital degeneracy aren't counted. Solutes are at 1 mol/L, and water is the pure liquid.", "stand_ins": "So it searched again, with a closed-shell element standing in for the centre, for the outer waters of [Hf(C₂H₃O₂)₂(OH)₂(H₂O)₂], and for the forms and outer waters of [Hf(C₂H₃O₂)₂(OH)₃(H₂O)]⁻. DFT relaxed both results with the real element, and the second was taken if it was clearly lower or a new form.", "energies": "Final energies are single points by PySCF, in the def2-TZVPD basis with density fitting, in SMD's continuum of water at 25 °C, with SMD18's radii for Br and I and at least 2 Å for each metal. Elements past Kr have def2's scalar-relativistic core potentials, and there is no other relativity, no spin–orbit coupling and no counterpoise correction. The second continuum is C-PCM, with 1.2 times the van der Waals radii (1.32 Å for H, and at least 2.4 Å for metals) and no surface tensions. The values in a vacuum are on the same structures. There most ions with two or more negative charges don't bind their last electrons, which only the basis holds in. CCSD(T) is a composite estimate of its basis limit in a vacuum, with ωB97M-V's solvation energy added: Hartree–Fock in quadruple zeta, MP2's correlation extrapolated from triple and quadruple zeta (both by PySCF), and Psi4's DLPNO-CCSD(T) less its local MP2 in triple zeta, with its normal cut-offs, but for a tight one on pairs and looser ones on triples. The bases are jun-cc-pV(n+d)Z for H, B to F and Al to Cl, cc-pwCVnZ for the d block, and aug-cc-pwCVnZ less its highest diffuse shell for the heavier p block, with core potentials from Cu on. The d block's outer cores and the heavier p block's d shells are correlated, and other cores are frozen. On 14 small reactions of ours, the local approximation was 0.014 eV (0.6% of their mean size) from canonical CCSD(T) on average, and at most 0.04 eV (3%), and bound every complex a little too weakly.", "water": "With outer waters, a water molecule's chemical potential is the step from (H₂O)₁₂ to (H₂O)₁₃, by the means of about 16 searches of each. Without them, it's that of one molecule in the continuum, at 55.34 mol/L.", "protons": "With outer waters, the proton's chemical potential is calculated, as the step from (H₂O)₁₂ to H⁺(H₂O)₁₂. Without them it isn't calculated: its hydration free energy is −1112.5 kJ/mol, which Tissandier and colleagues derived from measurements (as given by Kelly, Cramer and Truhlar, J. Phys. Chem. B 111, 408).", "properties": "Charges, spins and Wiberg's bond orders are of ωB97M-V's orbitals in SMD, in intrinsic atomic orbitals that are built on the free atoms' Hartree–Fock orbitals. The frontier levels are that calculation's too, where the lowest empty one is often a diffuse state, and the dipole is about the centre of mass.", "tests": "Of 464 species that were searched again with twice the starts, 13 came out over 14 kJ/mol lower with outer waters, which is 2.5 powers of ten in a constant, and 13 as much higher. The largest fall was 25 kJ/mol. Of 925 searches of outer waters on ions that had several, 1 ended over 25 kJ/mol above their middle one, or the lower of two. Such a stray is left out, but wouldn't be noticed in a complex with a ligand, which nearly always has only one. In 189 reactions with no outer waters, ωB97M-V/def2-QZVPPD was 2.9 kJ/mol from the main method on average (4.2% of their free energies' mean size). In 189 reactions with no outer waters, ωB97M-V by Psi4 was 0.9 kJ/mol from the main method on average (1.3% of their free energies' mean size).", "runs": "The runs below include those on rival forms, whose warnings needn't apply to the forms that are used."}, "results": [{"model": "with 12 outer waters", "equation": "[Hf(C₂H₃O₂)₂(OH)₂(H₂O)₂] ⇌ [Hf(C₂H₃O₂)₂(OH)₃(H₂O)]⁻ + H⁺", "known_error": "Against 183 pKa values of complexes and oxoacids that were measured, or follow from measured constants, ωB97M-V's values with 12 outer waters were 1.6 powers of ten off on average (26% of their mean size), with a mean error of −0.3. The other methods' average misses were: PBE0-D3(BJ) 2.2, r²SCAN-D4 2.6, CCSD(T) 2.1 (on 81). Between like-charged cases that differ only in the ion or the ligand, the 1548 changes were off by 55% of their measured mean size, and 90% of the 1221 of a power of ten or more had the right sign. Within one oxidation state, the 563 changes were off by 80% of their measured mean size, and 85% of the 362 of a power of ten or more had the right sign. The check of ωB97M-V, whose marks were 2 powers of ten, 50% and 85%, was missed. For the 50 with this case's charges, the mean error was −1.0, with a standard deviation of 2.2. Too few have this ion or this ligand to give an error for those.", "scatter": "Independent searches of one solute's outer waters scatter by about 6 kJ/mol, which here is a standard deviation of about 1.4 in the value.", "pKa": {"ωB97M-V": 5.5, "PBE0-D3(BJ)": 4.5, "r²SCAN-D4": 4.6, "CCSD(T)": 5.9}, "agreement": "The 4 methods agree in sign, and span 1.4, or 25% of ωB97M-V's value. They share the structures and the model of the water, whose errors aren't in that spread."}, {"model": "with no outer waters", "equation": "[Hf(C₂H₃O₂)₂(OH)₂(H₂O)₂] ⇌ [Hf(C₂H₃O₂)₂(OH)₃(H₂O)]⁻ + H⁺", "known_error": "Against 184 pKa values of complexes and oxoacids that were measured, or follow from measured constants, ωB97M-V's values with no outer waters were 3.7 powers of ten off on average (61% of their mean size), with a mean error of −1.6. The other methods' average misses were: PBE0-D3(BJ) 3.7, r²SCAN-D4 3.6, LC-ωPBE-D3(BJ) 3.8, CCSD(T) 4.3 (on 98). Between like-charged cases that differ only in the ion or the ligand, the 1583 changes were off by 91% of their measured mean size, and 87% of the 1256 of a power of ten or more had the right sign. Within one oxidation state, the 564 changes were off by 118% of their measured mean size, and 85% of the 363 of a power of ten or more had the right sign. The check of ωB97M-V, whose marks were 2 powers of ten, 50% and 85%, was missed. For the 51 with this case's charges, the mean error was −1.4, with a standard deviation of 3.9. Too few have this ion or this ligand to give an error for those.", "pKa": {"ωB97M-V": 4.9, "PBE0-D3(BJ)": 7.7, "r²SCAN-D4": 6.3, "LC-ωPBE-D3(BJ)": 7.7, "CCSD(T)": 7.0}, "agreement": "The 5 methods agree in sign, and span 2.8, or 57% of ωB97M-V's value. They share the structures and the model of the water, whose errors aren't in that spread.", "in_another_continuum": {"ωB97M-V in C-PCM": 4.5}}], "free_energy's_parts_kJ_per_mol": {"ωB97M-V energy in a vacuum": 1369.3, "ωB97M-V SMD solvation": -178.9, "the protons' cited hydration": -1112.5, "B3LYP-D4 nuclear motion, with spin and symmetry": -50.0, "total with no outer waters": 27.9, "ωB97M-V change to the model with outer waters": 3.4, "total with 12 outer waters": 31.3}, "species": [{"species": "[Hf(C₂H₃O₂)₂(OH)₂(H₂O)₂]", "spin": "singlet", "coordination_number": 7, "shape": "pentagonal bipyramidal", "opposite_each_other": ["H₂O and OH", "H₂O and carboxyl O of C₂H₃O₂"], "bonds_to_the_centre": [{"donor": "carboxyl O of C₂H₃O₂", "B3LYP-D4_lengths_Å": [2.185, 2.268, 2.291], "ωB97M-V_bond_orders": [0.46, 0.37, 0.35]}, {"donor": "OH", "B3LYP-D4_lengths_Å": [1.994, 2.032], "ωB97M-V_bond_orders": [0.88, 0.79]}, {"donor": "H₂O", "B3LYP-D4_lengths_Å": [2.262, 2.291], "ωB97M-V_bond_orders": [0.35, 0.35]}], "ωB97M-V_charges_e": {"Hf": 1.73, "C₂H₃O₂, on average": -0.54, "H₂O, on average": 0.15, "OH, on average": -0.47}, "most_positive_proton": {"on": "O", "ωB97M-V_charge_e": 0.44, "B3LYP-D4_bond_length_Å": 0.971}, "ωB97M-V_levels_eV": {"highest filled": -10.516, "lowest empty": 0.699}, "ωB97M-V_dipole_D": 4.49, "ωB97M-V_SMD_solvation_energy_kJ_per_mol": -125.1, "CCSD_T1_diagnostic": 0.0156, "B3LYP-D4_zero_point_energy_kJ_per_mol": 459.4, "symmetry_number": 0.5, "searched": {"relaxations by the learned potential": 220, "constitutions ranked by DFT": 32, "forms that DFT began to relax": 9}, "other_forms": [{"form": "[Hf(C₂H₃O₂)₂(OH)₂(H₂O)₂]", "spin": "singlet", "shape": "octahedral", "donors": {"carboxyl O of C₂H₃O₂": 2, "OH": 2, "H₂O": 2}, "free_energy_above_it_with_no_outer_waters_kJ_per_mol": {"ωB97M-V": -0.2, "PBE0-D3(BJ)": -9.5, "r²SCAN-D4": -3.6, "LC-ωPBE-D3(BJ)": -4.7}}, {"form": "[Hf(C₂H₃O₂)₂(OH)₂(H₂O)]", "spin": "singlet", "shape": "pentagonal bipyramidal", "donors": {"carboxyl O of C₂H₃O₂": 4, "H₂O": 1, "OH": 2}, "free_energy_above_it_with_no_outer_waters_kJ_per_mol": {"ωB97M-V": 2.1, "PBE0-D3(BJ)": 4.3, "r²SCAN-D4": 5.8, "LC-ωPBE-D3(BJ)": 1.7}}], "B3LYP-D4_harmonic_wavenumbers_cm⁻¹": "34 40 42 56 62 69 84 106 118 132 166 172 174 186 204 208 216 240 251 256 277 280 314 329 341 371 394 482 509 527 578 585 601 607 612 640 661 712 932 979 1013 1018 1029 1046 1051 1340 1348 1387 1404 1419 1422 1439 1510 1528 1546 1557 1611 2861 3046 3046 3126 3133 3167 3175 3747 3796 3822 3832 3838", "B3LYP-D4_atoms_Å": "Hf 0.000 0.000 0.000; O -0.748 0.217 -2.041; C -0.720 -0.442 -3.145; C -1.513 0.136 -4.289; O -0.081 -1.511 -3.285; H -1.404 -0.466 -5.198; H -2.575 0.184 -4.000; H -1.181 1.169 -4.479; O -0.586 -1.338 1.734; C -1.637 -1.775 1.157; C -2.571 -2.717 1.842; O -1.858 -1.340 -0.017; H -2.024 -3.367 2.538; H -3.136 -3.308 1.110; H -3.286 -2.113 2.428; O 0.896 -1.860 -0.925; O 1.500 1.296 -1.149; O -1.097 1.540 0.634; O 1.619 0.232 1.205; H 1.573 -0.185 2.077; H 1.540 1.261 -2.119; H -1.944 1.833 0.272; H 0.619 -1.868 -1.902; H 2.413 1.305 -0.819; H 1.860 -1.960 -0.886", "forms_compared_with_outer_waters": {"about": "Each is from its own search, and as DFT left it. Their free energies are by ωB97M-V and the learned potential's vibrations, and are unsure by about 10 kJ/mol. ", "forms": [{"form": "[Hf(C₂H₃O₂)₂(OH)₂(H₂O)₂]", "spin": "singlet", "shape": "pentagonal bipyramidal", "donors": {"carboxyl O of C₂H₃O₂": 3, "H₂O": 2, "OH": 2}, "free_energy_kJ_per_mol": 0}, {"form": "[Hf(C₂H₃O₂)₂(OH)₂(H₂O)₂]", "spin": "singlet", "shape": "octahedral", "donors": {"carboxyl O of C₂H₃O₂": 2, "OH": 2, "H₂O": 2}, "free_energy_kJ_per_mol": 10}, {"form": "[Hf(C₂H₃O₂)₂(OH)₂(H₂O)₃]", "spin": "singlet", "shape": "capped trigonal prismatic", "donors": {"carboxyl O of C₂H₃O₂": 2, "OH": 2, "H₂O": 3}, "free_energy_kJ_per_mol": 16}]}, "its_clusters_with_outer_waters": [{"hydrogen_bonds_given_to_the_outer_waters": 5, "hydrogen_bonds_taken_from_them": 6, "ωB97M-V_charge_on_them_e": -0.01, "B3LYP-D4_bonds_to_the_centre_Å": {"carboxyl O of C₂H₃O₂": [2.165, 2.292, 2.317], "OH": [2.034, 2.045], "H₂O": [2.193, 2.255]}, "ωB97M-V_chemical_potential_less_that_with_no_outer_waters_kJ_per_mol": -16.1}], "the_first_cluster's_B3LYP-D4_atoms_Å": "Hf 0.000 0.000 0.000; O -1.383 0.869 -1.421; C -1.681 0.817 -2.669; C -2.767 1.758 -3.127; O -1.119 0.039 -3.472; H -2.949 1.668 -4.205; H -3.692 1.537 -2.573; H -2.479 2.792 -2.880; O -0.117 -2.002 1.112; C -1.337 -2.216 0.803; C -2.087 -3.382 1.353; O -1.877 -1.358 0.038; H -1.433 -4.262 1.417; H -2.978 -3.595 0.750; H -2.404 -3.122 2.377; O 0.501 -1.159 -1.793; O 0.905 1.920 -0.762; O -0.830 0.981 1.577; O 1.919 -0.107 0.700; H 2.195 -0.686 1.442; H 0.235 2.657 -0.693; H -1.685 1.444 1.427; H -0.014 -0.837 -2.589; H 1.683 2.225 -0.232; H 1.377 -1.581 -2.069; O -4.280 0.031 -0.045; H -3.504 -0.569 0.013; H -4.929 -0.334 0.575; O 4.596 -2.642 0.893; H 4.050 -2.340 1.652; H 4.598 -1.868 0.289; O 0.465 3.295 2.285; H 0.256 3.539 3.199; H 0.021 2.422 2.128; O 3.002 -1.552 2.888; H 2.169 -1.843 3.345; H 3.431 -0.928 3.492; O -0.889 3.861 -0.164; H -0.464 3.948 0.714; H -1.715 3.371 0.035; O 4.112 -0.451 -0.803; H 3.296 -0.208 -0.283; H 4.595 0.373 -0.960; O 2.851 2.441 1.110; H 2.659 1.474 1.144; H 2.151 2.835 1.674; O 3.038 -4.290 -0.627; H 3.571 -5.048 -0.911; H 3.629 -3.767 -0.026; O 2.788 -2.222 -2.439; H 3.378 -1.568 -1.998; H 2.867 -3.030 -1.875; O -3.127 2.369 0.807; H -3.629 1.576 0.490; H -3.692 2.792 1.470; O -0.571 0.234 4.174; H -0.670 0.519 3.228; H 0.038 0.878 4.565; O 0.560 -2.261 3.813; H 0.293 -2.370 2.877; H 0.168 -1.384 4.046"}, {"species": "[Hf(C₂H₃O₂)₂(OH)₃(H₂O)]⁻", "spin": "singlet", "coordination_number": 7, "shape": "pentagonal bipyramidal", "opposite_each_other": ["H₂O and OH", "OH and OH", "carboxyl O of C₂H₃O₂ and carboxyl O of C₂H₃O₂"], "bonds_to_the_centre": [{"donor": "carboxyl O of C₂H₃O₂", "B3LYP-D4_lengths_Å": [2.19, 2.315, 2.344], "ωB97M-V_bond_orders": [0.47, 0.33, 0.3]}, {"donor": "OH", "B3LYP-D4_lengths_Å": [2.049, 2.05, 2.05], "ωB97M-V_bond_orders": [0.76, 0.74, 0.74]}, {"donor": "H₂O", "B3LYP-D4_lengths_Å": [2.351], "ωB97M-V_bond_orders": [0.3]}], "ωB97M-V_charges_e": {"Hf": 1.67, "C₂H₃O₂, on average": -0.58, "OH, on average": -0.53, "H₂O": 0.07}, "most_positive_proton": {"on": "O", "ωB97M-V_charge_e": 0.418, "B3LYP-D4_bond_length_Å": 0.97}, "ωB97M-V_levels_eV": {"highest filled": -10.304, "lowest empty": 0.814}, "ωB97M-V_dipole_D": 6.58, "ωB97M-V_SMD_solvation_energy_kJ_per_mol": -304.0, "CCSD_T1_diagnostic": 0.016, "B3LYP-D4_zero_point_energy_kJ_per_mol": 426.2, "symmetry_number": 1, "searched": {"relaxations by the learned potential": 440, "constitutions ranked by DFT": 46, "forms that DFT began to relax": 18}, "other_forms": [{"form": "[Hf(C₂H₃O₂)₂(OH)₃(H₂O)]⁻", "spin": "singlet", "shape": "octahedral", "donors": {"carboxyl O of C₂H₃O₂": 2, "OH": 3, "H₂O": 1}, "free_energy_above_it_with_no_outer_waters_kJ_per_mol": {"ωB97M-V": -5.5, "PBE0-D3(BJ)": -12.8, "r²SCAN-D4": -6.0, "LC-ωPBE-D3(BJ)": -9.1}}, {"form": "[Hf(C₂H₃O₂)₂(OH)₃]⁻", "spin": "singlet", "shape": "pentagonal bipyramidal", "donors": {"carboxyl O of C₂H₃O₂": 4, "OH": 3}, "free_energy_above_it_with_no_outer_waters_kJ_per_mol": {"ωB97M-V": -10.0, "PBE0-D3(BJ)": -8.2, "r²SCAN-D4": -6.5, "LC-ωPBE-D3(BJ)": -12.1}}], "B3LYP-D4_harmonic_wavenumbers_cm⁻¹": "11 38 42 71 76 80 92 107 114 143 160 170 182 190 195 206 215 233 240 251 275 308 318 374 394 416 477 479 500 518 560 590 597 607 625 657 700 924 974 1002 1015 1028 1047 1051 1342 1347 1395 1406 1422 1425 1440 1505 1542 1561 1610 3017 3045 3046 3125 3130 3164 3170 3802 3825 3847 3848", "B3LYP-D4_atoms_Å": "Hf 0.000 0.000 0.000; O 1.568 -1.329 -0.756; C 1.814 -2.198 -1.668; C 3.214 -2.760 -1.691; O 0.960 -2.580 -2.503; H 3.936 -1.935 -1.793; H 3.347 -3.475 -2.513; H 3.421 -3.257 -0.730; O -0.907 1.666 1.326; C -2.068 1.577 0.808; C -3.177 2.485 1.244; O -2.231 0.710 -0.103; H -4.152 2.104 0.916; H -3.008 3.475 0.788; H -3.156 2.613 2.335; O 1.603 0.563 1.146; O -0.738 -1.443 1.255; O -1.108 -1.276 -1.635; O 0.264 1.342 -1.527; H -1.553 -1.937 1.101; H 1.428 1.265 1.788; H -0.326 1.469 -2.281; H -1.548 -0.737 -2.311; H -0.408 -1.822 -2.110", "forms_compared_with_outer_waters": {"about": "Each is from its own search, and as DFT left it. Their free energies are by ωB97M-V and the learned potential's vibrations, and are unsure by about 10 kJ/mol. ", "forms": [{"form": "[Hf(C₂H₃O₂)₂(OH)₃(H₂O)]⁻", "spin": "singlet", "shape": "pentagonal bipyramidal", "donors": {"carboxyl O of C₂H₃O₂": 3, "OH": 3, "H₂O": 1}, "free_energy_kJ_per_mol": 0}, {"form": "[Hf(C₂H₃O₂)₂(OH)₃(H₂O)]⁻", "spin": "singlet", "shape": "octahedral", "donors": {"carboxyl O of C₂H₃O₂": 2, "OH": 3, "H₂O": 1}, "free_energy_kJ_per_mol": 3}]}, "its_clusters_with_outer_waters": [{"hydrogen_bonds_given_to_the_outer_waters": 3, "hydrogen_bonds_taken_from_them": 8, "ωB97M-V_charge_on_them_e": -0.4, "B3LYP-D4_bonds_to_the_centre_Å": {"carboxyl O of C₂H₃O₂": [2.158, 2.316, 2.353], "OH": [2.053, 2.065, 2.069], "H₂O": [2.322]}, "ωB97M-V_chemical_potential_less_that_with_no_outer_waters_kJ_per_mol": -19.7}], "the_first_cluster's_B3LYP-D4_atoms_Å": "Hf 0.000 0.000 0.000; O 1.903 -0.930 -0.411; C 2.513 -1.662 -1.276; C 3.966 -1.944 -0.993; O 1.957 -2.117 -2.300; H 4.519 -0.990 -0.993; H 4.398 -2.621 -1.740; H 4.067 -2.376 0.014; O -1.470 1.237 1.293; C -2.445 1.136 0.480; C -3.730 1.861 0.710; O -2.249 0.421 -0.551; H -4.561 1.357 0.200; H -3.622 2.873 0.285; H -3.929 1.962 1.785; O 1.170 0.654 1.571; O -0.773 -1.727 0.795; O -0.403 -1.047 -2.032; O 0.322 1.640 -1.220; H -1.436 -2.235 0.295; H 0.705 1.214 2.209; H -0.104 1.676 -2.094; H -0.599 -0.392 -2.752; H 0.445 -1.523 -2.286; O 2.138 -1.154 3.355; H 1.852 -0.523 2.646; H 1.542 -1.928 3.222; O 1.271 0.512 5.333; H 1.600 -0.156 4.675; H 1.871 0.436 6.090; O 3.407 2.174 1.987; H 3.387 2.904 1.329; H 2.680 1.566 1.706; O -3.634 0.720 -2.888; H -4.032 -0.125 -3.147; H -3.249 0.558 -1.994; O 0.449 4.100 -0.045; H 0.357 3.210 -0.473; H 0.086 3.982 0.865; O -1.045 0.966 -3.722; H -2.026 0.922 -3.602; H -0.884 0.922 -4.676; O 1.598 2.946 4.005; H 2.298 2.740 3.343; H 1.477 2.102 4.501; O 0.305 -3.165 2.773; H 0.716 -3.942 2.366; H -0.112 -2.665 2.013; O -0.614 3.634 2.496; H -1.021 2.795 2.197; H 0.155 3.362 3.057; O 3.000 2.033 -1.860; H 2.057 1.841 -1.643; H 3.209 2.798 -1.289; O 3.134 4.153 0.042; H 3.492 5.053 0.062; H 2.140 4.245 0.037; O -2.470 -2.816 -1.398; H -1.793 -2.189 -1.739; H -3.282 -2.289 -1.346"}], "run_times": ["a search by a learned potential (OrbMol-v2, with a cheap continuum), with single points and forces by B3LYP-D4 in C-PCM water in PySCF, 2 runs (30 to 31 atoms): 750 to 1,159 s each on 16 vCPUs (AMD EPYC).", "relaxation of the likeliest forms by B3LYP-D4 in C-PCM water, in PySCF (28 atoms): 581 s on 16 vCPUs (Intel Xeon).", "a search by a learned potential (OrbMol-v2, with a cheap continuum), with single points by B3LYP-D4 in C-PCM water in PySCF (3 atoms): 18 s on 8 vCPUs (AMD EPYC).", "relaxation of the likeliest forms by B3LYP-D4 in C-PCM water, in PySCF (3 atoms): 17 s on 4 vCPUs (AMD EPYC).", "vibrations by B3LYP-D4 in C-PCM water, in PySCF (3 atoms): 5 s on 4 vCPUs (AMD EPYC).", "def2-TZVPD single points in PySCF, in four functionals in SMD water, and in ωB97M-V also in C-PCM and a vacuum, 11 runs (3 to 25 atoms): 11 to 1,690 s each on 4 vCPUs (AMD EPYC, Intel Xeon).", "vibrations by B3LYP-D4 in C-PCM water, in PySCF, 6 runs (21 to 25 atoms): 513 to 848 s each on 16 vCPUs (AMD EPYC).", "a search for forms with more bound waters by a learned potential (OrbMol-v2, with a cheap continuum), with single points by B3LYP-D4 in C-PCM water in PySCF, 2 runs (30 to 31 atoms): 134 to 171 s each on 8 vCPUs (Intel Xeon).", "a search of outer waters by a learned potential (OrbMol-v2, with a cheap continuum), 5 runs (60 to 64 atoms): 678 to 1,956 s each on 32 vCPUs (AMD EPYC, Intel Xeon).", "relaxation with outer waters by B3LYP-D4 in C-PCM water, in PySCF, 6 runs (61 to 64 atoms): 803 to 1,617 s each on 32 vCPUs (AMD EPYC, Intel Xeon).", "a search of outer waters by a learned potential (OrbMol-v2, with a cheap continuum), with a closed-shell stand-in for the centre, 5 runs (60 to 64 atoms): 1,655 to 1,809 s each on 32 vCPUs (AMD EPYC).", "def2-TZVPD single points in PySCF, in three functionals in SMD water, 5 runs (60 to 64 atoms): 882 to 1,685 s each on 32 vCPUs (AMD EPYC).", "vibrations with outer waters by B3LYP-D4 in C-PCM water, in PySCF, 6 runs (60 to 61 atoms): 2,158 to 7,237 s each on 32 vCPUs (AMD EPYC, Intel Xeon).", "relaxation of the likeliest forms by B3LYP-D4 in C-PCM water, in PySCF, 2 runs (24 to 27 atoms): 687 to 1,012 s each on 8 vCPUs (AMD EPYC, Intel Xeon).", "a search by a learned potential (OrbMol-v2, with a cheap continuum and a closed-shell stand-in for the centre), with single points and forces by B3LYP-D4 in C-PCM water in PySCF (30 atoms): 752 s on 16 vCPUs (AMD EPYC).", "def2-TZVPD single points in PySCF, in four functionals in SMD water, and in ωB97M-V also in C-PCM and a vacuum (27 atoms): 811 s on 8 vCPUs (AMD EPYC).", "relaxation with outer waters by B3LYP-D4 in C-PCM water, in PySCF, 4 runs (60 atoms): 835 to 1,612 s each on 16 vCPUs (AMD EPYC)."]}